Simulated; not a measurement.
{"formula": "YMgBi2", "space_group": "P4/nmm", "property": "orbital make-up of the electronic states", "method": {"name": "r²SCAN+rVV10, with Löwdin's projections of the states", "program": "our DFT code", "known_error": "In our tests on 61 crystals, our DFT code and VASP agreed within 0.05 eV on a centre and 1 point on a share nine times in ten, but another choice of orbitals often changes a share by 10 to 60% of itself, and typically moves a centre by 0.1 eV, or by 0.3 for an early metal's d and 0.7 for a metal's p."}, "notes": ["Our DFT code projects the states on free atoms' orbitals, made orthogonal by Löwdin's method, and our own script averages over energy, so counts and shares are approximate.", "A shell's centre is the mean energy of the middle 80% of its filled states, over all its element's atoms, and its marks are the means around their 10% and 90% points. Its count includes its share of the bonds, so a formally empty shell has one too.", "Energies are from the Fermi level, and states are counted down to −17 eV. A shell may have gaps between its marks, so its centre is a mean and needn't be a level. Weight in a distant band can pull a mark far out, and the centre too.", "Densities of states are of both spins, and are converged to about 5%, except beside narrow peaks and in dips. Those at the Fermi level are averaged over about 0.1 eV, so beside a steep edge they take in its tail.", "The rest of the states lies in shells that aren't named, such as most elements' outer s, or in no orbital, as between the atoms. Most metals' empty p shells aren't projected on, so their neighbours' counts and shares take in part of that weight.", "The d shell of Y is wide enough to take in part of the neighbours' states, so its weight in the filled states and at the Fermi level can be too high.", "These states are calculated without spin–orbit coupling, which would split Bi 6p.", "The remaining notes are on the crystal's structure and ground state.", "r²SCAN+rVV10 can give a metal moments that are too large, or that the real one lacks, and can choose the wrong order."], "caution": "The crystal's structure or ground state is in some doubt; see the notes after the results.", "values": {"filled_shells": {"Y 4d": {"electrons_per_atom": 2.2, "centre_eV": -2.6, "lower_mark_eV": null, "upper_mark_eV": -0.4}, "Bi 6s": {"electrons_per_atom": 1.7, "centre_eV": -11.49, "lower_mark_eV": -12.6, "upper_mark_eV": -7.6}, "Bi 6p": {"electrons_per_atom": 3.8, "centre_eV": -3.21, "lower_mark_eV": -5.4, "upper_mark_eV": -1.4}}, "states_at_the_fermi_level_per_eV_per_atom": 0.27, "mean_states_per_eV_per_atom_in_ranges_from_the_fermi_level": {"−1.5 to 0 eV": 0.26, "−0.3 to 0 eV": 0.28, "0 to 0.3 eV": 0.32, "0 to 1.5 eV": 0.65}, "shares_at_the_fermi_level_percent": {"Y 4d": 46, "Bi 6p": 31, "Bi 6s": 4, "the rest": 18}, "states_at_the_fermi_level_per_eV_per_atom_of_its_element": {"Y 4d": 0.51, "Bi 6s": 0.021, "Bi 6p": 0.17}}, "structure": {"origin_choice": 2, "cell": {"a": 4.503, "c": 10.906}, "sites": [["Y", "2c", 0.25, 0.25, 0.2815], ["Mg", "2a", 0.75, 0.25, 0], ["Bi", "2b", 0.75, 0.25, 0.5], ["Bi", "2c", 0.25, 0.25, 0.815]], "relaxed_in": "r²SCAN+rVV10", "starting_structure": "a calculated one from the Alexandria database"}, "ground_state": {"method": "r²SCAN+rVV10", "program": "our DFT code", "energy_above_hull_meV_per_atom": 111, "magnetic_order": "ferromagnetic", "kind_of_order_is_decided_in_this_method": false}, "notes_on_the_results": {"notes": ["Part of Y 4d lies far down, among the s bands, which pull its lower mark down to −8.4 eV, so that isn't given as a value.", "Within 1.5 eV of the Fermi level the density of states, per eV and atom and averaged over about 0.1 eV, is highest (1.05) at +1.30 eV. Within 1.5 eV of the Fermi level it is lowest (0.054) at −1.00 eV.", "The remaining notes are on the crystal's structure and ground state.", "The magnetic order is undecided, since a rougher run with opposed spins, which are slight within the atomic spheres, ended near or below parallel spins and wasn't followed up."]}, "run_times": {"this_property": ["Our DFT code, r²SCAN+rVV10 single point with density of states (8 atoms, 256 k-points, 1,350-point k-mesh for the density of states, spin-polarised): 35 s on 16 vCPUs (AMD EPYC)."]}}